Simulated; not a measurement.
{"formula": "PuRuGaH2", "space_group": "Cmcm", "property": "electric field gradients and quadrupole couplings", "method": {"name": "r²SCAN", "program": "dft", "known_error": "In our tests on 74 crystals, none a known magnet or with a U, 83 quadrupole couplings lay typically 10% from the measured ones, but small ones can be far off, and in four salts with nearly degenerate d orbitals Fe's Mössbauer splittings were mostly 1.6 to 3 times too large."}, "notes": ["The gradients are for atoms at rest. Vzz is the tensor's principal value of largest size. A coupling is the size of eQVzz/h, for the isotope's tabulated quadrupole moment Q (Stone, IAEA, INDC(NDS)-0833, 2021).", "Spin–orbit coupling is left out, which can move the gradients at and beside Pu. In our tests it moved some heavy elements' by next to nothing, and Bi's in Bi₂Se₃ by over half.", "The gradients are those of the magnetic state, whose order, uneven filling of the orbitals or slight distortion can give a site a gradient or an asymmetry that the structure's symmetry forbids. Where it makes a site's atoms differ, the largest is given. An NQR line leaves out the hyperfine field of that order, which would split it.", "Our tests had no ²H.", "The remaining notes are on the crystal's structure and ground state.", "A partly filled 5f shell has several states in r²SCAN, and a calculation can end in one that is up to 0.1 eV per atom above the lowest, with another gap and another ranking of the magnetic orders. In our tests, r²SCAN's volumes for metals with moments on plutonium ran from 6% too small to 10% too large.", "The ground state's moments on plutonium are the spins alone, without the orbital moments that spin–orbit coupling brings. The real moments on plutonium, and their order, may be quite different, and in many such metals they vanish.", "DFT can miss strong correlation in the 5f bands of plutonium, so the real states at the Fermi level may be quite different.", "r²SCAN can give a metal moments that are too large, or that the real one lacks, and can choose the wrong order."], "caution": "Some of these results are doubtful; see the notes after them.", "structure": {"cell": {"a": 3.878, "b": 10.697, "c": 6.007}, "sites": [["Pu", "4c", 0, 0.3032, 0.25], ["Ru", "4a", 0, 0, 0], ["Ga", "4c", 0, 0.579, 0.25], ["H", "8f", 0, 0.1608, 0.5472]], "relaxed_in": "r²SCAN", "starting_structure": "a calculated one from the Alexandria database"}, "values": {"sites": {"Pu": {"Vzz_1e21_V_per_m2": null}, "Ru": {"Vzz_1e21_V_per_m2": 7.75, "asymmetry": 0.85, "isotope": "101Ru", "quadrupole_coupling_size_MHz": 86.2, "highest_NQR_line_MHz": 23.4}, "Ga": {"Vzz_1e21_V_per_m2": -3.69, "asymmetry": 0.43, "Vzz_axis": "along a", "isotope": "69Ga", "quadrupole_coupling_size_MHz": 15.3, "highest_NQR_line_MHz": 7.87}, "H": {"Vzz_1e21_V_per_m2": 0.59, "asymmetry": 0.19, "isotope": "2H", "quadrupole_coupling_size_MHz": 0.041, "highest_NQR_line_MHz": 0.032}}}, "ground_state": {"method": "r²SCAN", "program": "dft", "energy_above_hull_meV_per_atom": 0, "magnetic_order": "antiferromagnetic"}, "notes_on_the_results": {"notes": ["In 10²¹ V/m², Vzz comes out as −7.78 (asymmetry 0.85) at Pu. That isn't given as a value, since the f shell may be partly filled, and this calculation can't be relied on for which of its orbitals are filled.", "By Löwdin's projections, Ga's p orbital along the axis of Vzz holds 0.71 electrons, and the two across it 0.66 each on average. These counts move charge from anions to cations, so they compare only between sites with like neighbours, and to about 0.03 electron. In our tests an imbalance of under 0.2 electron followed the gradient poorly.", "At Ru and H, a coarser mesh of k-points may change the gradient by up to a quarter, or by 0.04 × 10²¹ V/m² where it is small.", "Where the asymmetry is near 1, Vzz's sign and axis say little.", "The remaining notes are on the crystal's structure and ground state.", "Against the structure on which the magnetic orders were first compared, the lowest one's relaxation shifts atoms by up to 0.08 Å."]}, "run_times": {"this_property": ["r²SCAN single point with electric field gradients, 2 runs (20 atoms, spin-polarised): 36 s (352 k-points) and 69 s (756 k-points) on 16 vCPUs (Intel Xeon).", "r²SCAN single point (20 atoms, 352 k-points, spin-polarised): 48 s on 16 vCPUs (Intel Xeon).", "Together these used 41 vCPU-minutes."]}}